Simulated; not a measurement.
{"formula": "Rb3CeNb2O8", "space_group": "P-3m1", "property": "magnetic ground state among collinear orders", "method": {"name": "r²SCAN+U (U = 1 eV on Ce)", "program": "dft", "known_error": "On oxides and halides of Ce and uranium we have tested it on only two measured magnets, which are too few to give its error."}, "notes": ["The moments are spins alone, and a site's is that within a sphere whose radius is about 0.4 of its atom's shortest bond.", "The electrons with a U may settle in several states, and this is the lowest that a search found in this cell. The moment on Ce is the spin alone, without the orbital moment, which opposes the spin and is usually larger.", "In our tests on UO₂, CeO₂ and CeF₃, the gap in r²SCAN+U was about 1 to 3 eV too narrow (against the measured gaps in Chen and Kaltsoyannis, J. Phys. Chem. C 126, 11426, 2022; Lukens et al., Chemical Science, 2023; and Itoh et al., Journal of Luminescence, 2009)."], "caution": "Some of these results are doubtful; see the notes after them.", "structure": {"cell": {"a": 6.314, "c": 7.971}, "sites": [["Rb", "1a", 0, 0, 0], ["Rb", "2d", "1/3", "2/3", 0.3226], ["Ce", "1b", 0, 0, 0.5], ["Nb", "2d", "1/3", "2/3", 0.7665], ["O", "2d", "1/3", "2/3", 0.9909], ["O", "6i", 0.1737, 0.8263, 0.681]], "relaxed_in": "r²SCAN+U (U = 1 eV on Ce)", "starting_structure": "a calculated one, made by putting other elements into a structure from the Materials Project or the Crystallography Open Database and relaxing it with the learned potential PET-OMat"}, "values": {"magnetic_order": "ferromagnetic", "kind_of_order_is_decided_in_this_method": false, "net_moment_μB_per_formula_unit": 1.0, "magnetisation_T": 0.042, "site_moments_μB": {"Ce": 0.95}, "list_of_orders": [{"order": "spins opposed in 2/3 of the Ce–Ce pairs at 6.31 Å and none at 7.97 Å", "energy_meV_per_magnetic_atom": 0.0}, {"order": "spins opposed in none of the Ce–Ce pairs at 6.31 Å and all at 7.97 Å", "energy_meV_per_magnetic_atom": 0.0}, {"order": "parallel spins", "energy_meV_per_magnetic_atom": 0}, {"order": "spins opposed in 2/3 of the Ce–Ce pairs at 6.31 Å and all at 7.97 Å", "energy_meV_per_magnetic_atom": 0.1}]}, "ground_state": {"method": "r²SCAN+U", "program": "dft", "energy_above_hull_meV_per_atom": 1}, "notes_on_the_results": {"notes": ["By their coarse meshes of k-points, the list's energies can be several meV off.", "The lowest orders that were compared lie within 1 meV per magnetic atom of each other, so in this method the crystal would order only below about 10 K, if at all, unless other pairs of spins couple more strongly.", "The magnetic order is undecided, since the lowest states are too close to rank with confidence. One of them has opposed spins and no net moment, and the values are for another.", "This is the lowest state found from five collinear starts. The list's distances and energies, per Ce, are from rougher runs with fewer k-points, on the structure relaxed from parallel spins. With the full k-points, and relaxed only where that promised a gain, the best other state lies within 0.1 meV per Ce of it. The list leaves out the state without moments, which lies at +966."]}}